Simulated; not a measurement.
{"material": "amorphous In₅₈Si₂₅Mg₁₇ oxide", "nominal_atomic_percent": {"In": 22.83, "Mg": 6.69, "O": 60.63, "Si": 9.84}, "how_its_cells_were_made": "The learned potential PET-MAD-S 1.6 cooled 6 melts of about 101 atoms (starting temperature 3500 to 4200 K) at 78 to 92 K/ps, with its pressure corrected to DFT's, to 45% of their starting temperature, and then to 300 K in a few ps. VASP, in r²SCAN+rVV10 without spin, then relaxed each glass's atoms and volume at 0 K. Springs kept the hot anions from pairing. So fast a quench leaves more disorder than a real glass has, and the composition may really crystallise or unmix.", "cell": "Number 2 of 6. One cell's values scatter about the glass's.", "atoms_in_the_cell": {"In": 24, "Mg": 6, "O": 62, "Si": 10}, "structure": {"method": "A learned potential's quench, last relaxed in r²SCAN+rVV10 by our DFT code.", "cubic_cell_side_angstrom": 10.842, "positions_angstrom": {"In": [[9.67, 8.7, 3.12], [4.92, 10.24, 1.88], [9.54, 5.31, 2.66], [3.14, 0.53, 4.67], [1.71, 10.22, 1.87], [8.84, 6.56, 10.56], [0.4, 6.06, 8.52], [2.87, 8.98, 7.2], [4.8, 5.71, 3.18], [7.24, 3.08, 0.68], [7.63, 5.92, 5.47], [0.61, 7.0, 4.97], [5.38, 10.74, 8.25], [4.92, 3.53, 9.33], [3.46, 2.16, 1.43], [2.0, 1.49, 8.6], [7.97, 9.84, 10.54], [6.19, 9.19, 5.29], [10.14, 3.87, 6.06], [8.8, 8.65, 7.36], [3.36, 7.88, 10.12], [8.36, 0.93, 6.66], [1.29, 7.04, 1.67], [10.51, 1.52, 3.33]], "Mg": [[1.44, 3.9, 3.02], [5.97, 7.37, 8.32], [5.19, 2.34, 6.65], [0.59, 9.12, 9.48], [10.23, 3.64, 10.83], [7.87, 2.8, 4.15]], "O": [[1.86, 7.58, 8.59], [4.48, 6.77, 7.17], [7.6, 6.18, 8.82], [0.89, 8.59, 3.09], [4.67, 1.31, 3.06], [4.15, 1.64, 8.49], [1.89, 1.28, 3.1], [9.37, 2.13, 5.32], [6.5, 10.1, 3.32], [1.92, 10.3, 8.62], [5.16, 2.85, 0.4], [1.32, 3.06, 7.34], [0.73, 5.73, 3.29], [6.73, 0.31, 0.96], [7.98, 9.94, 5.81], [7.13, 7.58, 6.56], [7.24, 9.52, 8.65], [6.6, 3.33, 2.67], [5.55, 5.34, 5.13], [8.12, 4.36, 6.92], [3.38, 9.63, 3.37], [5.14, 4.17, 7.37], [4.06, 3.75, 3.29], [0.04, 5.73, 6.53], [9.92, 7.75, 9.04], [3.38, 2.26, 5.81], [6.08, 2.45, 4.94], [9.92, 10.43, 10.02], [9.17, 7.08, 4.26], [3.1, 6.92, 3.01], [9.0, 1.95, 0.1], [10.15, 10.83, 7.16], [2.86, 6.17, 0.5], [6.65, 1.38, 7.58], [9.61, 4.54, 9.03], [8.7, 4.53, 4.38], [2.2, 3.75, 1.22], [10.82, 0.47, 1.44], [1.68, 10.53, 5.91], [1.65, 8.7, 0.35], [10.35, 10.5, 4.37], [10.7, 8.58, 6.2], [4.54, 10.27, 6.15], [3.01, 4.85, 5.99], [4.8, 8.43, 0.92], [6.12, 6.15, 1.74], [8.34, 1.28, 3.0], [2.94, 4.11, 9.51], [0.57, 1.93, 10.11], [5.2, 6.63, 10.04], [7.08, 3.65, 9.42], [0.7, 5.18, 10.48], [3.34, 0.21, 0.78], [5.05, 7.84, 4.26], [10.5, 3.35, 2.32], [1.1, 3.4, 4.86], [4.49, 8.96, 8.67], [8.64, 4.73, 0.8], [2.54, 7.93, 5.36], [8.64, 9.78, 1.79], [7.32, 7.91, 0.25], [9.97, 7.1, 1.43]], "Si": [[3.47, 8.12, 4.04], [10.29, 0.97, 10.82], [2.24, 3.4, 6.02], [5.34, 2.74, 3.54], [8.04, 4.64, 8.53], [0.1, 10.19, 5.87], [5.86, 7.22, 0.56], [4.51, 5.36, 6.46], [2.26, 4.77, 10.79], [7.59, 0.03, 2.38]]}}, "density": {"method": "The volume that VASP's r²SCAN+rVV10 gave after the learned potential's quench.", "known_error": "It was 4% from the measured density (root mean square) in 45 oxide glasses and dense films.", "g_per_cm3": 5.44}, "thermal_conductivity": {"method": "Calculated by the harmonic theory of Allen and Feldman, in r²SCAN+rVV10 without spin, by our plane-wave PAW DFT code. That relaxed the cell's atoms again at its volume, to 0.003 eV/Å, and found its force constants by perturbation theory, at 500 eV and Γ. They were interpolated to 4×4×4 wavevectors, with the long-ranged forces of the Born charges. A mode's diffusivity sums its couplings to the others by the heat flux, and we gave that sum's delta function a Gaussian's standard deviation of 1.1 meV, which is four spacings of the lower half of the modes. The modes have Bose–Einstein statistics, and the structure is frozen at every temperature. Anharmonicity, the long free paths of sound waves, any electrons' heat and a film's interfaces are left out.", "known_error": "It usually reads low, and it failed its check on films. For about 55 bulk oxide glasses at room temperature, it gave a median 0.8 of the measured value, and 0.65 to 1.1 for eight in ten. About a quarter of those were measured as diffusivities, which we multiplied by our own heat capacities. For 19 oxide and nitride films the median was 0.8 too, but that range was 0.5 to 1.6, and it predicted the changes between one laboratory's films no better than assuming none. In–Zn and In–Ga–Zn oxides read 0.45 to 0.75, and no oxide of Hf or Zr could be checked. Other temperatures are nearly unchecked, and the cold values can be much lower still, as Si₃N₄'s was at 100 K.", "at_300_k_w_per_m_k": 0.712, "along_x_y_and_z_at_300_k_w_per_m_k": [0.73, 0.711, 0.696], "by_temperature_w_per_m_k": {"100 K": 0.399, "150 K": 0.525, "200 K": 0.611, "250 K": 0.67, "300 K": 0.712, "400 K": 0.765, "500 K": 0.794, "600 K": 0.813}}, "dielectric_response": {"method": "Perturbation theory in r²SCAN+rVV10 by our DFT code, on a shifted 2×2×2 mesh, with the ions' part from the harmonic modes at Γ. One soft mode can dominate that part in a cell.", "known_error": "These weren't themselves checked against measurements. In 356 oxide cells both constants were a median 2% above those of a method in VASP, whose static constant erred by about 25% against measured oxides. That one was 1.6 to 1.8 times too high for five of nine films with much La or Zr, and only 0.4 to 0.6 of the four highest measured constants, those of Nb₂O₅, SrTa₂O₆, LaLuO₃ and a bismuth borate.", "electronic_dielectric_constant": 3.66, "static_dielectric_constant": 12.2, "mean_born_charges_e": {"In": 3.23, "Mg": 2.09, "O": -1.96, "Si": 3.16}}, "run_times": ["r²SCAN+rVV10 relaxation, perturbation theory with a field and Allen–Feldman sums in our DFT code (102 atoms): 566 s on 16 vCPUs (AMD EPYC)."]}